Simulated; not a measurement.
{"material": "amorphous Ta₇₂Ga₁₇Hf₁₁ oxide", "family": "optical oxide films and glasses", "design": {"base": "Ta", "second": "Ga", "second_percent": 17, "third": "Hf", "third_percent": 11, "fourth": null, "fourth_percent": 0}, "nominal_atomic_percent": {"Ga": 5.19, "Hf": 3.36, "O": 69.47, "Ta": 21.98}, "method": "One cell of this glass, which learned potentials quenched from the melt and DFT then relaxed. One cell's values scatter about the glass's. Springs kept the hot anions from pairing. So fast a quench leaves more disorder than a real glass has, and the composition may really crystallise or unmix. VASP then calculated the cells in r²SCAN+rVV10 at one k-point, without spin. A learned potential proposes how the ions follow a strain or a field, and directions in which it slides are pinned. That can leave one cell's modulus a fifth too high. The moduli are Voigt's averages, an upper bound. Neighbours are counted within 1.32 times the cation's usual distance to its three nearest anions, and their means are over the cations. The mean bond length averages each kind of bond's median. The formation energy is from the elements' crystals and molecules, with no correction. The electrons' responses are plain r²SCAN's. The spectrum is of independent electrons on a finer mesh, with the empty bands raised by HSE06's shift. Tauc's line is fitted where α is 30,000 to 200,000 per cm, and no gap is given where it ends well below the cells' lowest transitions. The index is at 633 nm, from ε∞ in a finite field, with that spectrum's dispersion.", "check_against_measurements": {"summary": "Against measurements on dense films and bulk glasses of oxides and oxynitrides, this method's mean error, and its root-mean-square error in a change, were: density 1% low and 5% (45 cases); Young's modulus 18% low and 21% (29 cases); index 1% high and 3% (34 cases); dielectric constant κ 3% low and 37% (76 cases); Tauc gap 13% low and 23% (31 cases, and 1 with no value). Over amorphous materials of all sorts, they were 1% high and 2% for 50 bond lengths, and 1% high and 13% for 53 coordination numbers. No formation energy or thermal conductivity was compared.", "properties": {"density": {"bar": "met", "least_change_taken_as_resolved": "12%"}, "Young's modulus": {"bar": "missed, with an error in a change of 21% (23% among films), against a bar of 11% and 64% for predicting no change", "least_change_taken_as_resolved": "26%"}, "refractive index": {"bar": "missed, with an error in a change of 4.1% among films, against a bar of 3.5% and 19% for predicting no change", "least_change_taken_as_resolved": "7%"}, "dielectric constant κ": {"bar": "missed, with an error in a change of 37% (45% among films), against a bar of 15% and 90% for predicting no change", "least_change_taken_as_resolved": "57%"}, "Tauc gap": {"bar": "missed, with an error in a change of 23%, against a bar of 9% and 39% for predicting no change", "least_change_taken_as_resolved": "26%"}, "mean bond length": {"bar": "missed, with an error in a change of 2.7% among films, against a bar of 2% and 22% for predicting no change", "least_change_taken_as_resolved": "4%"}, "mean coordination number": {"bar": "missed, with an error in a change of 13% (15% among films), against a bar of 10% and 69% for predicting no change", "least_change_taken_as_resolved": "17%"}}}, "atoms_in_the_cell": {"Ga": 5, "Hf": 3, "O": 71, "Ta": 23}, "density_g_per_cm3": 6.852, "youngs_modulus_gpa": 73.98, "mean_coordination": 5.29, "mean_bond_length_angstrom": 1.957, "formation_energy_ev_per_atom": -2.93, "static_dielectric_constant": 15.884, "refractive_index": 1.995, "tauc_gap_ev": 4.86, "bulk_modulus_gpa": 65.319, "shear_modulus_gpa": 28.21, "electronic_dielectric_constant": 3.83, "hse06_gap_between_levels_at_gamma_ev": 4.554, "failures": [], "structure_from_the_learned_potential": {"cubic_cell_side_angstrom": 11.464, "positions_angstrom": {"Ga": [[8.134, 10.969, 8.638], [2.84, 5.091, 2.002], [10.973, 5.332, 6.657], [0.678, 3.982, 0.003], [1.297, 1.104, 10.08]], "Hf": [[6.157, 8.346, 9.666], [0.264, 9.663, 3.321], [1.794, 1.176, 5.024]], "O": [[9.366, 3.425, 2.717], [8.106, 2.662, 0.084], [5.956, 2.345, 6.842], [10.132, 6.429, 9.421], [9.64, 10.245, 9.481], [4.709, 0.147, 8.183], [7.044, 4.785, 7.836], [6.682, 10.003, 8.875], [4.089, 6.557, 1.753], [6.281, 4.915, 4.576], [0.021, 1.849, 4.138], [9.231, 5.685, 7.154], [5.498, 2.37, 9.651], [10.333, 3.684, 0.165], [9.137, 10.107, 0.792], [7.72, 10.487, 3.086], [7.528, 7.153, 9.03], [8.094, 5.238, 10.936], [10.346, 10.579, 4.347], [3.896, 0.558, 2.076], [3.039, 7.295, 6.049], [11.434, 8.551, 10.794], [3.485, 3.81, 7.855], [5.41, 2.407, 0.953], [0.574, 2.873, 9.893], [4.531, 7.974, 10.87], [4.917, 7.616, 8.153], [8.763, 1.21, 4.661], [10.404, 1.33, 8.529], [8.159, 3.357, 5.575], [9.278, 3.719, 9.071], [2.63, 1.757, 8.989], [4.383, 4.26, 2.684], [1.949, 5.92, 3.415], [3.118, 11.003, 4.932], [6.875, 11.425, 5.675], [1.8, 1.143, 0.348], [10.58, 0.811, 11.187], [8.476, 8.669, 4.82], [5.438, 9.342, 1.888], [0.428, 10.249, 1.284], [0.596, 4.929, 8.11], [11.265, 9.168, 7.453], [1.239, 2.665, 6.527], [2.561, 8.643, 2.561], [8.913, 5.903, 4.665], [10.491, 8.145, 3.009], [2.607, 9.694, 7.302], [3.029, 9.935, 0.404], [6.672, 6.886, 6.112], [9.105, 10.918, 6.974], [0.598, 0.132, 6.461], [8.03, 1.115, 9.632], [6.945, 4.698, 1.891], [0.32, 6.819, 6.091], [3.454, 1.334, 6.445], [9.329, 6.081, 1.882], [0.635, 10.974, 9.496], [7.049, 7.199, 2.842], [6.561, 11.438, 0.282], [7.122, 8.625, 0.02], [10.747, 4.11, 5.368], [4.622, 7.077, 4.224], [1.44, 11.401, 3.234], [5.164, 9.438, 6.004], [1.61, 7.413, 8.564], [2.048, 3.77, 1.141], [2.953, 2.353, 3.815], [1.024, 5.77, 11.077], [5.892, 1.964, 3.837], [1.375, 8.722, 4.787]], "Ta": [[0.338, 6.992, 9.886], [3.888, 10.792, 6.59], [7.635, 5.213, 6.109], [9.682, 2.225, 10.077], [1.676, 3.379, 8.099], [4.982, 7.641, 6.345], [2.726, 7.444, 4.042], [6.951, 1.794, 5.366], [8.883, 7.264, 3.472], [6.526, 1.767, 11.084], [4.427, 2.264, 2.714], [9.961, 2.795, 4.364], [8.424, 5.525, 9.087], [10.964, 11.063, 7.804], [4.042, 8.459, 1.094], [2.231, 11.269, 1.491], [5.8, 5.717, 2.996], [10.619, 10.348, 11.144], [7.227, 9.992, 1.249], [8.537, 10.544, 4.845], [8.744, 4.501, 1.147], [4.431, 2.018, 8.046], [1.279, 8.21, 6.859]]}}, "structure_relaxed_by_dft": {"cubic_cell_side_angstrom": 11.442, "positions_angstrom": {"Ga": [[8.113, 10.941, 8.615], [2.785, 5.104, 2.04], [10.946, 5.318, 6.677], [0.688, 3.942, 0.03], [1.237, 1.086, 10.056]], "Hf": [[6.13, 8.313, 9.659], [0.309, 9.641, 3.298], [1.799, 1.2, 5.011]], "O": [[9.332, 3.43, 2.717], [8.113, 2.633, 0.108], [5.95, 2.326, 6.841], [10.103, 6.395, 9.435], [9.627, 10.203, 9.428], [4.664, 0.147, 8.175], [7.034, 4.739, 7.822], [6.645, 9.982, 8.864], [3.963, 6.658, 1.897], [6.265, 4.897, 4.568], [0.017, 1.854, 4.131], [9.201, 5.708, 7.145], [5.469, 2.338, 9.642], [10.31, 3.673, 0.167], [9.137, 10.055, 0.745], [7.754, 10.388, 3.078], [7.501, 7.132, 9.007], [8.045, 5.188, 10.907], [10.356, 10.526, 4.368], [3.875, 0.576, 2.084], [3.033, 7.261, 5.999], [11.442, 8.487, 10.734], [3.487, 3.817, 7.852], [5.412, 2.41, 0.952], [0.534, 2.872, 9.874], [4.524, 7.891, 10.899], [4.864, 7.622, 8.169], [8.733, 1.184, 4.635], [10.409, 1.313, 8.51], [8.135, 3.328, 5.563], [9.281, 3.698, 9.032], [2.581, 1.769, 8.957], [4.379, 4.312, 2.657], [1.903, 5.924, 3.463], [3.158, 11.026, 4.877], [6.848, 11.378, 5.649], [1.791, 1.202, 0.346], [10.616, 0.785, 11.118], [8.492, 8.615, 4.863], [5.394, 9.361, 1.873], [0.441, 10.235, 1.254], [0.596, 4.977, 8.174], [11.239, 9.144, 7.399], [1.246, 2.717, 6.51], [2.474, 8.723, 2.53], [8.911, 5.868, 4.645], [10.495, 8.134, 3.0], [2.608, 9.685, 7.238], [3.025, 9.993, 0.332], [6.651, 6.852, 6.141], [9.092, 10.884, 6.939], [0.626, 0.156, 6.437], [8.026, 1.111, 9.622], [6.921, 4.724, 1.886], [0.325, 6.785, 6.067], [3.442, 1.351, 6.429], [9.309, 6.083, 1.86], [0.652, 10.896, 9.453], [7.052, 7.228, 2.835], [6.57, 11.398, 0.302], [7.105, 8.55, 0.035], [10.702, 4.068, 5.418], [4.667, 7.077, 4.251], [1.417, 11.413, 3.229], [5.181, 9.411, 5.976], [1.642, 7.412, 8.528], [2.061, 3.732, 1.184], [2.924, 2.418, 3.807], [1.074, 5.73, 11.076], [5.836, 1.98, 3.828], [1.412, 8.705, 4.772]], "Ta": [[0.371, 6.905, 9.832], [3.908, 10.778, 6.549], [7.627, 5.196, 6.09], [9.675, 2.229, 10.08], [1.668, 3.396, 8.102], [4.96, 7.623, 6.351], [2.767, 7.449, 3.98], [6.923, 1.774, 5.342], [8.89, 7.249, 3.463], [6.529, 1.74, 11.066], [4.389, 2.301, 2.686], [9.92, 2.781, 4.365], [8.398, 5.497, 9.072], [10.954, 11.038, 7.773], [3.978, 8.517, 1.077], [2.209, 11.285, 1.476], [5.784, 5.743, 3.011], [10.631, 10.27, 11.081], [7.233, 9.928, 1.252], [8.547, 10.487, 4.863], [8.709, 4.49, 1.153], [4.422, 2.033, 8.026], [1.285, 8.188, 6.816]]}}, "run_times": ["melt and quench on the learned potential PET-MAD-S 1.6, 6 runs (98 to 102 atoms): 5,627 to 9,363 s each on 4 vCPUs (AMD EPYC).", "r²SCAN+rVV10 relaxation in VASP, 6 runs (98 to 102 atoms): 803 to 2,530 s each on 16 vCPUs (AMD EPYC, Intel Xeon).", "r²SCAN response to a field in VASP, 4 runs (98 to 102 atoms): 1,320 to 1,817 s each on 16 vCPUs (Intel Xeon).", "r²SCAN+rVV10 force constants in VASP, 4 runs (98 to 102 atoms): 923 to 1,598 s each on 16 vCPUs (AMD EPYC, Intel Xeon).", "r²SCAN+rVV10 elastic constants in VASP, 6 runs (98 to 102 atoms): 1,711 to 2,805 s each on 16 vCPUs (AMD EPYC, Intel Xeon).", "HSE06 levels in VASP, 4 runs (98 to 102 atoms): 269 to 382 s each on 16 vCPUs (Intel Xeon).", "r²SCAN optical spectrum in VASP, 4 runs (98 to 102 atoms): 473 to 681 s each on 16 vCPUs (Intel Xeon)."]}